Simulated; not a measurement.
{"formula": "FrBaPS4", "space_group": "Pnma", "property": "relaxed structure and formation energy", "method": {"name": "r²SCAN+rVV10", "program": "dft", "known_error": "On compounds with a large volume per atom in our tests, it missed measured formation enthalpies by 0.06 eV per atom and volumes by 1.7% on average."}, "notes": ["A learned potential took the relaxation's first steps, and DFT finished it. No distortion of lower symmetry was looked for, except any that an order of spins or orbitals brings, so the crystal may be unstable against one.", "The values with spin–orbit coupling rest on a further run, with no atom moved. All the others leave it out.", "The hull is built from a list of measured and predicted phases of these elements, in the same method. Most of those were relaxed by a learned potential and then loosely by DFT, which in a few left the potential's cell as it was.", "A label such as S1 counts that element's sites, in the structure's order.", "Our list of phases has no other structure of this formula, so none was compared.", "Nearly all the compounds of Fr from which the hull is built are copies of like elements' compounds, so a missing competing phase is likelier than usual.", "Francium has no stable isotope, so this crystal is radioactive.", "The gap in r²SCAN+rVV10 is typically 20 to 30% too narrow, by our tests."], "values": {"formation_energy_eV_per_atom": -1.435, "energy_above_hull_meV_per_atom": 0, "band_gap_eV": 2.64, "gap_is_direct": false, "least_direct_gap_eV": 2.66, "density_g_per_cm3": 4.28, "volume_Å3_per_atom": 28.8, "magnetic_order": "none", "formation_energy_with_spin_orbit_eV_per_atom": -1.436, "band_gap_with_spin_orbit_eV": 2.64, "least_direct_gap_with_spin_orbit_eV": 2.66, "dimensions_of_bonding": 3, "is_polar": false, "nearest_neighbours_Å": {"P–S": 2.04, "Ba–S": 3.16, "Fr–S": 3.54}, "neighbours": {"Fr": "11 S at 3.54 to 4.12 Å", "Ba": "9 S at 3.16 to 3.52 Å", "P": "4 S (2 at 2.04 and 2 at 2.05 Å)", "S1": "1 P at 2.05 Å, 3 Ba (1 at 3.22 and 2 at 3.52 Å) and 2 Fr at 3.58 and 4.12 Å", "S2": "1 P at 2.05 Å, 2 Ba at 3.16 and 3.52 Å and 3 Fr (2 at 3.54 and 1 at 3.88 Å)", "S3": "1 P at 2.04 Å, 2 Ba at 3.23 and 3.31 Å and 3 Fr (1 at 3.69 and 2 at 3.82 Å)"}, "shortest_distances_of_other_pairs_Å": {"Ba–P": 3.51, "Fr–P": 3.97}, "lowest_mixture_of_other_formulas": [{"formula": "Ba3P2S8", "space_group": "P2_1/c", "share_of_atoms": 0.619, "formation_energy_eV_per_atom": -1.516, "structure_is_from": "the Materials Project"}, {"formula": "Fr3PS4", "space_group": "Pnma", "share_of_atoms": 0.381, "formation_energy_eV_per_atom": -1.189, "structure_is_by_analogy": true}], "energy_above_that_mixture_meV_per_atom": -43}, "structure": {"cell": {"a": 11.704, "b": 6.852, "c": 10.054}, "sites": [["Fr", "4c", 0.0645, 0.25, 0.1333], ["Ba", "4c", 0.152, 0.25, 0.5958], ["P", "4c", 0.3252, 0.25, 0.8808], ["S", "4c", 0.4107, 0.25, 0.0584], ["S", "4c", 0.433, 0.25, 0.7207], ["S", "8d", 0.2261, 0.0052, 0.8663]], "relaxed_in": "r²SCAN+rVV10", "before_relaxation": {"source": "a guess, made by putting other elements into another crystal's structure, with its cell estimated from like compounds, by learned potentials and a fit to DFT's volumes", "space_group": "Pnma", "cell": {"a": 11.944, "b": 6.927, "c": 10.212}, "sites": [["Fr", "4c", 0.0716, 0.25, 0.1391], ["Ba", "4c", 0.1509, 0.25, 0.5998], ["P", "4c", 0.3247, 0.25, 0.8835], ["S", "4c", 0.4127, 0.25, 0.0577], ["S", "4c", 0.4295, 0.25, 0.7225], ["S", "8d", 0.2259, 0.0066, 0.8718]]}}, "notes_on_the_results": {"notes": ["Through its 9 S, Ba shares a face with 1 P, edges with 2 Ba and 3 P, and corners with 8 Ba. Through its 4 S, P shares a face with 1 Ba, and edges with 3 Ba. That count leaves out Fr.", "The formation energy is relative to bcc Fr (a calculated form, as the solid has never been made), bcc Ba, black P (measured enthalpies usually start from red P or else from white P, which lies higher) and orthorhombic S₈.", "The relaxed crystal is itself among the listed phases, one built by analogy with a form of CsBaPS₄.", "No moments survive from a start with parallel spins.", "The band gap is indirect, from the zone-boundary point k = (0, 0, 0.5) to Γ. The least direct gap lies at Γ. Here k is in the reciprocal axes of the conventional cell."]}, "run_times": {"relaxation_and_ground_state": ["The learned potential PET-MAD, first guess at the structure, which DFT may not use (28 atoms): 13 s on 4 vCPUs (AMD EPYC).", "r²SCAN+rVV10 single point, 2 runs (28 atoms): 41 s (54 k-points) and 68 s (12 k-points, spin-polarised) on 16 vCPUs (Intel Xeon).", "r²SCAN+rVV10 single point (28 atoms, 12 k-points): 52 s on 4 vCPUs (Intel Xeon).", "r²SCAN+rVV10 relaxation (28 atoms, 12 k-points, 6 steps): 1.7 min on 16 vCPUs (Intel Xeon).", "r²SCAN+rVV10 single point with band energies, 2 runs (28 atoms, 12 k-points): 24 s (bands at 15 k-points) and 63 s (bands at 48 k-points) on 16 vCPUs (Intel Xeon).", "r²SCAN+rVV10+SOC single point with band energies (28 atoms, 12 k-points, bands at 14 k-points): 8.1 min on 16 vCPUs (Intel Xeon).", "Together these used 3.5 vCPU-hours."]}}